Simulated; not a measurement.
{"formula": "MgInTiS4", "space_group": "Imma", "property": "dielectric response", "method": {"name": "r²SCAN+U (U = 1.4 eV on Ti) finite displacements for the vibrations and the Born charges, by forces and Berry phases, and HSE06 perturbation theory for the electronic permittivity, at 0 K, in its magnetic order", "program": "dft", "known_error": "In our tests of this method on magnetic insulators in which HSE06 gave a value, most of them with a U, the electronic permittivity was typically 5% from the measured one (12 crystals, whose mean errors reached 10%), and the static one typically 7% (15, many measured at room temperature, whose mean errors reached 21%)."}, "notes": ["Perturbation theory here doesn't take r²SCAN with spin, so the electronic permittivity is HSE06's, on the same structure.", "The indices and the reflectance, at normal incidence, hold well below the gap and above the vibrations, and the polarisability is by Clausius and Mossotti's relation. A single permittivity is a mean over directions, and the single index and the reflectance follow from the mean electronic permittivity. The principal indices are listed lowest first, and the birefringence is their spread.", "Tensors have x along a and y in the plane of a and b, and a Born tensor is that of the atom at its site's listed position, with a row for each direction of the field. An element's sites are numbered in the structure's order.", "The listed frequencies are harmonic, at Γ and transverse, with each degenerate set given once. Stability away from Γ wasn't calculated.", "The remaining notes are on the crystal's structure and ground state.", "r²SCAN can choose the wrong magnetic order, or give one to a crystal that really has none."], "caution": "Some of these results are doubtful; see the notes after them.", "values": {"static_permittivity": 12.3, "electronic_permittivity": 5.95, "ionic_permittivity": 6.35, "refractive_index": 2.44, "principal_refractive_indices": [2.387, 2.437, 2.492], "birefringence": 0.104, "reflectance_below_the_gap": 0.175, "electronic_polarisability_Å3_per_formula_unit": 22.3, "static_permittivity_tensor": [[14.1, 0, 0], [0, 10.8, 0], [0, 0, 12.0]], "electronic_permittivity_tensor": [[6.21, 0, 0], [0, 5.7, 0], [0, 0, 5.94]], "born_charges_e": [{"site": "Mg", "mean": 2.32, "tensor": [[2.2, 0, 0], [0, 2.45, 0], [0, 0, 2.3]]}, {"site": "In", "mean": 3.35, "tensor": [[2.75, 0, 0], [0, 3.83, 1.2], [0, 1.09, 3.47]]}, {"site": "Ti", "mean": 3.18, "tensor": [[4.41, 0, 0.81], [0, 2.13, 0], [0.74, 0, 2.99]]}, {"site": "S1", "mean": -2.27, "tensor": [[-2.64, 0, 0], [0, -2.19, -0.03], [0, 0.04, -1.97]]}, {"site": "S2", "mean": -2.15, "tensor": [[-2.04, 0, 0.14], [0, -2.02, 0], [0.05, 0, -2.41]]}], "infrared_active_frequencies_cm-1": [64, 96, 100, 108, 112, 128, 212, 215, 218, 231, 232, 251, 277, 289, 293, 296, 342, 349, 350, 366], "permittivity_that_each_adds": [0.03, 0.01, 0.14, 0.33, 0.03, 0.09, 0.7, 0.28, 1.28, 0.98, 0.59, 0.14, 0.52, 0.29, 0.01, 0.02, 0.06, 0.26, 0.38, 0.23], "other_optical_frequencies_cm-1": [69, 98, 140, 142, 179, 179, 188, 196, 200, 201, 236, 268, 272, 273, 276, 340, 343, 348, 367], "highest_polar_longitudinal_frequency_cm-1": 406}, "structure": {"cell": {"a": 7.332, "b": 7.536, "c": 10.797}, "sites": [["Mg", "4e", 0, 0.25, 0.6259], ["In", "4a", 0, 0, 0], ["Ti", "4c", 0.25, 0.25, 0.25], ["S", "8h", 0, 0.0204, 0.2463], ["S", "8i", 0.2427, 0.25, 0.0171]], "relaxed_in": "r²SCAN", "starting_structure": "a calculated one from the Materials Project"}, "ground_state": {"method": "r²SCAN", "program": "dft", "energy_above_hull_meV_per_atom": 55, "magnetic_order": "antiferromagnetic"}, "notes_on_the_results": {"notes": ["In r²SCAN the gap is under 0.3 eV, so the crystal was relaxed again in r²SCAN+U, with a U of 1.4 eV on Ti. These results are for that crystal, and the structure that is given is the one from which it began. The new cell is 0.8% larger, and its gap on the k-mesh is 1.17 eV.", "Of the 6.35 that the ions add to the mean permittivity, 1.28 comes from the vibration at 218 cm⁻¹ (kinetic energy 54% S and 46% Ti), 0.98 from that at 231 cm⁻¹ (74% S and 23% In) and 0.70 from that at 212 cm⁻¹ (52% S, 33% In and 13% Ti). The lowest vibration that adds 0.1 or more is at 100 cm⁻¹ (38% Ti, 33% S and 29% In), and adds 0.14. The polar vibrations' mean frequency, weighted by what each adds and taken over inverse squares, is 206 cm⁻¹. That leaves out those under 100 cm⁻¹, which together add only 0.04.", "The lowest optical vibration's kinetic energy is 75% In, 14% S and 10% Ti, and the highest one's 82% S and 18% Mg.", "Where the gap without exact exchange is narrow or closed, as it is here, HSE06's electronic permittivity can be far off.", "The structure's symmetry forbids piezoelectricity.", "For comparison, the crystal was relaxed again and calculated wholly in PBEsol, with a U of 4 eV on Ti. Against the new cell's, its volume there is 0.7% smaller. Its gap on the k-mesh is then 1.50 eV. That gives a mean electronic permittivity of 6.53 and a static one of 12.0, with the lowest vibration at 61 cm⁻¹. That relaxation, and any run in PBEsol with phonons or Berry phases, count in this record's times, but not in its values.", "The remaining notes are on the crystal's structure and ground state.", "Calculated moments can open a gap as narrow as this crystal's in one that is really a metal, as r²SCAN's do in TaSe₂, though a real gap may also be wider."]}, "run_times": {"this_property": ["r²SCAN+U single point, 4 runs (14 atoms, spin-polarised): from 12 s (16 k-points, light settings) to 33 s (45 k-points) on 4 vCPUs (Intel Xeon), summing to 91 s.", "r²SCAN+U single point (14 atoms, 5×5×5 k-mesh, spin-polarised): 7 s on 16 vCPUs (AMD EPYC).", "r²SCAN+U search for the lowest filling of the orbitals, 2 runs (14 atoms, 2×2×2 k-mesh, spin-polarised, light settings): 18 to 69 s each on 4 vCPUs (Intel Xeon).", "r²SCAN+U relaxation (14 atoms, 45 k-points, spin-polarised, 5 steps): 18 s on 16 vCPUs (Intel Xeon).", "r²SCAN+U single point with band energies, 2 runs (14 atoms, 5×5×5 k-mesh, spin-polarised): 13 s (bands at 88 k-points) and 18 s (bands at 25 k-points) on 16 vCPUs.", "r²SCAN+U finite-difference Γ-point phonons with their ground state (14 atoms, 72 k-points, spin-polarised): 26 min on 16 vCPUs (Intel Xeon).", "r²SCAN+U single point with Berry-phase polarisation, 16 runs (14 atoms, 5×5×5 k-mesh, spin-polarised): 12 s to 2.2 min each on 16 vCPUs, summing to 16 min.", "HSE06 single point (14 atoms, 3×3×3 k-mesh, spin-polarised): 6.3 min on 16 vCPUs (Intel Xeon).", "HSE06 DFPT permittivity and Born charges with their ground state (14 atoms, 3×3×3 k-mesh, further k-points of its own for the field's response, spin-polarised): 13 min on 32 vCPUs (Intel Xeon).", "PBEsol+U single point, 4 runs (14 atoms, spin-polarised): from 7 s (16 k-points, light settings) to 15 s (3×3×3 k-mesh) on 4 vCPUs (Intel Xeon), summing to 47 s.", "PBEsol+U single point (14 atoms, 5×5×5 k-mesh, spin-polarised): 6 s on 16 vCPUs (AMD EPYC).", "PBEsol+U search for the lowest filling of the orbitals, 2 runs (14 atoms, 2×2×2 k-mesh, spin-polarised, light settings): 10 to 66 s each on 4 vCPUs (Intel Xeon).", "PBEsol+U relaxation (14 atoms, 3×3×3 k-mesh, spin-polarised, 5 steps): 6 s on 16 vCPUs (AMD EPYC).", "PBEsol+U single point with band energies, 2 runs (14 atoms, 5×5×5 k-mesh, spin-polarised): 9 s (bands at 88 k-points) and 23 s (bands at 6 k-points) on 16 vCPUs.", "PBEsol+U DFPT Γ-point phonons, permittivity and Born charges with their ground state (14 atoms, 72 k-points, 288-point k-mesh for the field's response in a reduced basis, 800-point k-mesh for the sum of the electric susceptibility, spin-polarised): 9.9 min on 16 vCPUs (AMD EPYC).", "Together these used 24 vCPU-hours."]}}